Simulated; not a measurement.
{"formula": "Li2TlGaO4", "space_group": "I-42m", "property": "refractive index and optical absorption", "method": {"name": "r²SCAN by independent particles, moved to HSE06's gap, without excitons, local fields, phonons or spin–orbit coupling", "program": "dft", "known_error": "In our tests on 54 crystals with direct gaps over 1.2 eV, it missed the refractive index measured below the gap by 3% on average, while Abbe numbers were about a quarter too high, and absorption near the edge was often only half the measured."}, "notes": ["If p, d or f levels of Tl form a band edge, spin–orbit coupling mixes them, which can shrink the spread between polarisations.", "The onsets share the error of HSE06's gap. In our tests on 31 oxides and halides of Zn, Cd, Ga, In, Ge, Sn or Sb, HSE06's gap was nearly always narrower than the measured one, by 0.55 eV on average.", "The remaining notes are on the crystal's structure and ground state.", "The gap in r²SCAN is typically 20 to 30% too narrow, by our tests."], "values": {"refractive_index_at_long_wavelengths": 1.99, "electronic_permittivity": 3.95, "refractive_index_at_589_nm": 2.11, "refractive_index_at_589_nm_by_polarisation": {"across c": 2.11, "along c": 2.09}, "birefringence_at_long_wavelengths": 0.039, "birefringence_at_589_nm": 0.025, "abbe_number": null, "onset_of_direct_absorption_at_1_per_μm_eV": 2.63, "onset_above_band_gap_eV": 0.04, "onset_of_direct_absorption_at_10_per_μm_eV": 3.25, "direct_absorption_at_589_nm_per_μm": 0, "efficiency_of_an_ideal_solar_cell_0.5_μm_thick_by_direct_absorption_percent": 10.0}, "structure": {"cell": {"a": 4.724, "c": 8.522}, "sites": [["Li", "4d", 0, 0.5, 0.25], ["Tl", "2a", 0, 0, 0], ["Ga", "2b", 0, 0, 0.5], ["O", "8i", 0.2222, 0.2222, 0.3698]], "relaxed_in": "r²SCAN", "starting_structure": "a calculated one from the Alexandria database"}, "ground_state": {"method": "r²SCAN", "program": "dft", "energy_above_hull_meV_per_atom": 23, "magnetic_order": "none"}, "notes_on_the_results": {"notes": ["Every transition is moved up by 0.99 eV, which makes the least direct gap 2.59 eV, as in HSE06. That is also its band gap.", "The transition across r²SCAN's least direct gap, at Γ, is allowed: its Kane energy 2|p|²/m is 1.44 eV, as a mean over polarisations (0.00 across c and 4.3 along c). Another strong transition lies only 0.11 eV higher, and isn't counted.", "Some polarisation reaches 1 per μm at 2.59 eV, and at 2.70 eV all of them do, a spread of 0.11 eV. By axis, it is first reached at 2.70 eV across c and 2.59 eV along c.", "Up to 10 eV, the mean ε₂, smoothed by 0.1 eV, has peaks of 5.4 at 5.1 eV, 2.7 at 8.2 eV and 2.6 at 9.2 eV.", "The mean index rises by 0.1633 from 656 to 486 nm, for an Abbe number of 6.8, which doesn't count, since the crystal absorbs at or near those wavelengths.", "Sunlight (AM1.5G) offers 5.2 mA/cm² above the band gap of 2.59 eV, of which a film 500 nm thick on a mirror, with no reflection at its front, absorbs 4.7. With only the radiative loss of a perfect absorber with that gap, a film's efficiency would be 10.0%."]}, "run_times": {"this_property": ["HSE06 single point with band energies (8 atoms, 5×5×5 k-mesh, bands at 3 k-points): 7 s on 16 vCPUs (AMD EPYC).", "r²SCAN single point with independent-particle optics (8 atoms, 200 k-points, 100-point k-mesh for the optics, 51 bands, k·p interpolation between the k-points): 35 s on 4 vCPUs (Intel Xeon).", "r²SCAN single point with independent-particle optics (8 atoms, 200 k-points, 1 k-point for the optics, 12 empty bands): 11 s on 4 vCPUs (Intel Xeon).", "Together these used 4.9 vCPU-minutes."]}}